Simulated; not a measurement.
{"formula": "NaCo2TeO6", "space_group": "R3", "property": "band gap", "method": {"name": "HSE06, without phonons or spin–orbit coupling, but for the values that name the coupling", "program": "dft", "known_error": "In our tests on 44 magnetic insulators of 3d metals, HSE06 missed the measured gap, mostly an edge of absorption, by 0.7 eV on average, and was usually too wide."}, "notes": ["The least direct gap is taken within one spin.", "HSE06's band edges were sought on its k-mesh, at points where the ground state's bands lie at or near their edges, and where its own levels pointed to a narrower gap. So a place that symmetry doesn't fix is usually taken from those bands, and is only rough.", "Excitations within a partly filled d shell can absorb light far below this gap.", "That is with the moments along c, and is only an estimate, since a magnet's band edges may be other states in the two methods.", "Coordinates of k are in the reciprocal axes of the conventional cell.", "The remaining notes are on the crystal's structure and ground state.", "r²SCAN+U can choose the wrong magnetic order, or give one to a crystal that really has none."], "values": {"band_gap_eV": 3.93, "gap_type": "indirect, but nearly direct", "valence_top_at": "near k = (0, 0, 0.62)", "conduction_bottom_at": "near k = (0.4, 0.12, 0.34)", "least_direct_gap_eV": 3.94, "least_direct_gap_at": "zone-boundary point k = (0.5, 0, 0.5)", "band_gap_with_spin_orbit_eV": 3.92, "sizes_of_the_largest_moments_within_atomic_spheres_μB": {"Co": 2.6}}, "structure": {"cell": {"a": 5.086, "c": 14.56}, "sites": [["Na", "3a", 0, 0, 0], ["Co", "3a", 0, 0, 0.1995], ["Co", "3a", 0, 0, 0.7234], ["Te", "3a", 0, 0, 0.5211], ["O", "9b", 0.0095, 0.3592, 0.787], ["O", "9b", 0.0631, 0.7181, 0.2687]], "relaxed_in": "r²SCAN+U (U = 2.3 eV on Co)", "starting_structure": "a calculated one from the Alexandria database"}, "ground_state": {"method": "r²SCAN+U", "program": "dft", "energy_above_hull_meV_per_atom": 31, "band_gap_eV": 2.75, "band_gap_with_spin_orbit_eV": 2.74, "magnetic_order": "ferromagnetic"}, "notes_on_the_results": {"notes": ["Both edges belong to the minority spin.", "The gap with spin–orbit coupling is HSE06's, less the 0.01 eV that the coupling takes from the gap in r²SCAN+U on this structure.", "The remaining notes are on the crystal's structure and ground state.", "The crystal's relaxation began in space group P1 with 10 atoms in the primitive cell, and ended within 0.03 Å of the higher symmetry of space group R3."]}, "run_times": {"this_property": ["HSE06 single point with band energies (10 atoms, 4×4×4 k-mesh, bands at 4 k-points, spin-polarised): 52 s on 16 vCPUs (Intel Xeon)."]}}